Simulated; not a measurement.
{"formula": "WO(PO4)", "space_group": "C2/c", "property": "phonon spectrum", "method": {"name": "harmonic phonons by finite displacements in r²SCAN+U", "program": "Our DFT code for the forces and phonopy 4.13 for the dynamical matrices, with our own scripts for the force constants, their interpolation and the sums", "known_error": "In our tests of r²SCAN, 11 of 136 crystals with a measured structure had an imaginary mode, and in 7 crystals whose lowest mode was at 20i to 73i cm⁻¹, VASP's lay within 9 cm⁻¹ of it. Those tests had phonopy's usual interpolation, and not this one, which hasn't been tested against measurement. It's least sure for the softest sound waves, which it can make too stiff or too soft, above all in layers, chains or molecules."}, "notes": ["The force constants are from frozen waves at 6 distinct wavevectors, on a superlattice that is at least 10 Å across.", "The LO–TO splitting is from Born charges and ε∞ found by perturbation theory in our DFT code with PBEsol+U, on the crystal as relaxed in PBEsol+U, with a U of 6.2 eV on W, so the longitudinal modes and the highest frequency are less sure than the rest.", "The optical frequencies at Γ are without the shift of the longitudinal modes.", "The zone's boundary is listed only where a wave doubles the cell.", "A negative frequency is an imaginary one.", "Wavevectors q are in the reciprocal axes of the conventional cell.", "The values leave out spin–orbit coupling.", "The remaining notes are on the crystal's structure and ground state.", "The gap in r²SCAN+U may be too narrow, but a U on Mo or W can also open a gap in a crystal that is really a metal.", "The magnetic orders were compared without spin–orbit coupling, which is strong on W, and can change which is lowest.", "r²SCAN+U can choose the wrong magnetic order, or give one to a crystal that really has none.", "A U can give moments to a compound with one d electron that really has none, as it does the metal SrVO₃, and VO₂, whose ions really pair."], "caution": "Some of these results are doubtful; see the notes after them.", "values": {"has_imaginary_modes": true, "most_imaginary_frequency_cm-1": -102, "most_imaginary_at": "Γ", "highest_frequency_cm-1": 1202, "optical_frequencies_at_gamma_cm-1": [-102, 96, 136, 138, 151, 166, 204, 210, 217, 238, 286, 290, 299, 328, 339, 364, 368, 377, 402, 402, 417, 473, 474, 475, 525, 525, 614, 622, 629, 636, 783, 989, 1005, 1012, 1024, 1033, 1047, 1079, 1133], "highest_longitudinal_frequency_at_gamma_cm-1": 1194, "frequencies_at_zone_boundary_cm-1": {"q = (1/2, 1/2, 0)": [-75, 62, 76, 79, 108, 145, 159, 161, 187, 206, 211, 228, 271, 276, 277, 283, 312, 337, 348, 363, 391, 394, 411, 428, 474, 493, 495, 526, 529, 590, 627, 631, 648, 798, 994, 1005, 1014, 1029, 1057, 1064, 1108, 1202], "q = (1, 0, 0)": [-70, 73, 118, 119, 140, 145, 167, 182, 194, 206, 216, 224, 228, 246, 283, 297, 308, 341, 344, 367, 377, 389, 410, 424, 470, 494, 506, 510, 543, 607, 613, 625, 643, 779, 991, 1010, 1020, 1026, 1052, 1064, 1132, 1176], "q = (1/2, 1/2, 1/2)": [51, 87, 101, 127, 136, 153, 170, 188, 191, 207, 210, 221, 242, 252, 299, 304, 309, 314, 365, 370, 380, 384, 408, 410, 447, 467, 517, 534, 602, 618, 634, 638, 708, 758, 997, 1001, 1013, 1033, 1054, 1063, 1113, 1172], "q = (0, 0, 1/2)": [71, 71, 104, 104, 128, 128, 161, 161, 180, 180, 219, 219, 263, 263, 300, 300, 325, 325, 373, 373, 378, 378, 409, 409, 471, 471, 524, 524, 616, 616, 634, 634, 759, 759, 1002, 1002, 1030, 1030, 1063, 1063, 1132, 1132], "q = (1, 0, 1/2)": [83, 83, 131, 131, 174, 174, 188, 188, 194, 194, 208, 208, 245, 245, 292, 292, 295, 295, 359, 359, 378, 378, 406, 406, 462, 462, 530, 530, 601, 601, 642, 642, 706, 706, 1008, 1008, 1015, 1015, 1058, 1058, 1150, 1150]}, "dispersion_cm-1": {"(ζ, 0, 0)": {"ζ = 0": [-101, 0, 0, 0, 96, 136, 138, 151, 166, 204, 210, 219, 238, 286, 290, 328, 339, 343, 364, 368, 377, 402, 417, 465, 473, 475, 479, 525, 525, 614, 622, 629, 636, 783, 990, 1012, 1024, 1033, 1047, 1079, 1133, 1194], "ζ = 1/2*": [-70, 50, 88, 91, 135, 138, 142, 168, 181, 196, 207, 227, 261, 285, 286, 303, 316, 318, 338, 365, 396, 399, 421, 423, 470, 486, 497, 519, 532, 607, 621, 636, 640, 798, 990, 1008, 1018, 1024, 1057, 1077, 1125, 1184], "ζ = 1": [-70, 73, 118, 119, 140, 145, 167, 182, 194, 206, 216, 224, 228, 246, 283, 297, 308, 341, 344, 367, 377, 389, 410, 424, 470, 494, 506, 510, 543, 607, 613, 625, 643, 779, 991, 1010, 1020, 1026, 1052, 1064, 1132, 1176]}, "(0, ζ, 0)": {"ζ = 0": [-102, 0, 0, 0, 96, 138, 143, 151, 166, 204, 212, 217, 246, 286, 290, 299, 328, 354, 364, 368, 387, 402, 402, 436, 474, 475, 510, 525, 525, 614, 622, 630, 636, 783, 989, 1005, 1024, 1033, 1047, 1079, 1133, 1171], "ζ = 1/2*": [-73, 55, 70, 79, 126, 150, 160, 165, 179, 192, 216, 224, 233, 264, 294, 299, 331, 339, 359, 367, 383, 389, 409, 428, 472, 485, 509, 512, 534, 598, 623, 637, 639, 781, 997, 1013, 1019, 1024, 1048, 1083, 1129, 1165], "ζ = 1": [-70, 73, 118, 119, 140, 145, 167, 182, 194, 206, 216, 224, 228, 246, 283, 297, 308, 341, 344, 367, 377, 389, 410, 424, 470, 494, 506, 510, 543, 607, 613, 625, 643, 779, 991, 1010, 1020, 1026, 1052, 1064, 1132, 1176]}, "(0, 0, ζ)": {"ζ = 0": [0, 0, 0, 90, 96, 136, 138, 166, 204, 210, 213, 223, 238, 286, 292, 320, 328, 339, 364, 368, 377, 402, 405, 417, 473, 475, 525, 525, 613, 622, 629, 636, 705, 783, 993, 1012, 1024, 1033, 1047, 1079, 1129, 1133], "ζ = 1/4*": [38, 58, 80, 102, 106, 125, 153, 157, 196, 200, 219, 221, 239, 284, 292, 315, 320, 336, 365, 369, 376, 400, 408, 408, 471, 473, 524, 525, 612, 623, 627, 638, 724, 779, 996, 1008, 1026, 1032, 1052, 1074, 1131, 1133], "ζ = 1/2": [71, 71, 104, 104, 128, 128, 161, 161, 180, 180, 219, 219, 263, 263, 300, 300, 325, 325, 373, 373, 378, 378, 409, 409, 471, 471, 524, 524, 616, 616, 634, 634, 759, 759, 1002, 1002, 1030, 1030, 1063, 1063, 1132, 1132]}}, "density_of_states": {"bin_width_cm-1": 100, "percent_of_modes": [6, 16, 14, 15, 10, 7, 9, 3, 0, 2, 12, 5, 0], "percent_imaginary": 0.6}, "mean_frequency_cm-1": null, "zero_point_energy_meV_per_atom": null, "vibrational_entropy_J_per_K_mol_atoms": null, "isochoric_heat_capacity_J_per_K_mol_atoms": null}, "structure": {"cell": {"a": 7.436, "b": 7.293, "c": 7.34, "beta": 120.05}, "sites": [["W", "4a", 0, 0, 0], ["P", "4e", 0, 0.3836, 0.25], ["O", "4e", 0, 0.9372, 0.25], ["O", "8f", -0.0076, 0.2613, 0.0761], ["O", "8f", 0.1897, 0.5095, 0.3415]], "relaxed_in": "r²SCAN+U (U = 3 eV on W)", "starting_structure": "a calculated one from the Alexandria database"}, "ground_state": {"method": "r²SCAN+U", "program": "our DFT code", "energy_above_hull_meV_per_atom": 15, "magnetic_order": "antiferromagnetic"}, "notes_on_the_results": {"notes": ["For the interpolation, each force constant, apart from the dipoles' part, which is summed by Ewald's method, is shared among its pair's periodic images, with weights that fall as the seventh power of their distance, and the shares are then adjusted to meet Born and Huang's conditions of rotational invariance and zero stress. That leaves the modes at the superlattice's own wavevectors as they were calculated.", "There are imaginary modes at 3 of the 6 wavevectors that were calculated. The lowest calculated mode is 102i cm⁻¹ at Γ. It has 52% of its kinetic energy on W, 34% on O and 14% on P. So the crystal would distort at 0 K, unless zero-point motion prevents it. Heat can make such a structure stable, which harmonic phonons can't show.", "The sums over the modes don't count as values, since they need every mode to be real. With every imaginary mode, which is 0.6% of all, taken as a real one of the same size, the sums over the zone give a mean frequency of 480 cm⁻¹, a zero-point energy of 89.3 meV per atom, and at 298 K an entropy of 16.6 and a heat capacity of 16.5 J/(K·mol of atoms). The lowest gap in the spectrum runs from 812 to 989 cm⁻¹.", "The forces are those of its calculated antiferromagnetic order at 0 K.", "The dispersion's lines are in the reciprocal axes of the conventional cell, and run from Γ up to the wave that doubles the primitive cell. A point with * is interpolated, which is least sure for the lowest branches, and can make a real mode imaginary, or an imaginary one real. At ζ = 0 the longitudinal modes have their shift for that direction.", "The remaining notes are on the crystal's structure and ground state.", "The crystal lies 15 meV per atom above another structure of this formula, one from the Materials Project in space group P2_12_12_1."]}, "run_times": {"this_property": ["Our DFT code, r²SCAN+U single point, 107 runs (spin-polarised): from 33 s (28 atoms, 108 k-points) to 6.4 min (56 atoms, 54 k-points) on 16 vCPUs, summing to 4.6 h.", "Our DFT code, PBEsol+U single point, 2 runs (28 atoms, 36 k-points, spin-polarised): 16 to 25 s each on 4 vCPUs (Intel Xeon).", "Our DFT code, PBEsol+U single point (28 atoms, 5×5×5 k-mesh, spin-polarised): 31 s on 16 vCPUs (Intel Xeon).", "Our DFT code, PBEsol+U search for the lowest filling of the orbitals (28 atoms, 8 k-points, spin-polarised, light settings): 60 s on 4 vCPUs (Intel Xeon).", "Our DFT code, PBEsol+U relaxation (28 atoms, 36 k-points, spin-polarised, 8 steps): 11 s on 16 vCPUs (AMD EPYC).", "Our DFT code, PBEsol+U single point with band energies, 2 runs (28 atoms, 5×5×5 k-mesh, spin-polarised): 40 s (bands at 76 k-points) and 42 s (bands at 47 k-points) on 16 vCPUs (Intel Xeon).", "Our DFT code, PBEsol+U DFPT permittivity and Born charges with their ground state (28 atoms, 48 k-points, further k-points of its own for the field's response, spin-polarised): 87 s on 16 vCPUs (Intel Xeon).", "phonopy, phonon spectrum and thermal properties from given force constants (14 atoms): 8 s on 4 vCPUs (AMD EPYC).", "phonopy, phonon spectrum and thermal properties from given force constants (14 atoms): 69 s on 1 vCPU (Intel Xeon).", "phonopy, phonon density of states from given force constants (14 atoms): 28 s on 1 vCPU (Intel Xeon).", "phonopy, phonon dispersion from given force constants (14 atoms): 1 s on 1 vCPU (Intel Xeon).", "Together these used 74 vCPU-hours."]}}